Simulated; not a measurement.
{"formula": "GeI2", "space_group": "R-3m", "property": "infrared spectrum", "method": {"name": "r²SCAN+rVV10, from the harmonic vibrations at Γ and the Born charges, with the response to a field in r²SCAN", "program": "dft", "known_error": "In our tests of r²SCAN on 200 measured infrared and Raman lines of 41 crystals, half of the frequencies were within 1.6% and nine in ten within 7%, soft ones worst, but no intensity was compared with a measurement."}, "notes": ["By symmetry, the optical modes are A1g + Eg, seen in Raman spectra alone; and A2u + Eu, seen in infrared spectra alone.", "The lines are at their harmonic, transverse frequencies. Stability away from Γ wasn't calculated. Intensities are areas, averaged over directions and for a mole of the formula as it's written. A relative one has the largest as 100, and is null where symmetry forbids the line. Brackets give the direction of the field that is absorbed. Only the main shares of the kinetic energy are given.", "The values leave out spin–orbit coupling.", "The remaining notes are on the crystal's structure and ground state.", "The gap of a halide in r²SCAN+rVV10 is typically 25 to 35% too narrow, by our tests.", "With spin–orbit coupling a gap in r²SCAN+rVV10 is usually too narrow, so it needn't be nearer the real one than the gap without."], "structure": {"cell": {"a": 4.22, "c": 20.839}, "sites": [["Ge", "3a", 0, 0, 0], ["I", "6c", 0, 0, 0.2494]], "relaxed_in": "r²SCAN+rVV10", "starting_structure": "a calculated one from the Materials Project"}, "values": {"infrared_active_lines": 2, "strongest_line_cm-1": 63, "its_intensity_km_per_mol": 756, "total_intensity_km_per_mol": 803, "highest_polar_longitudinal_frequency_cm-1": 188, "lines": [{"frequency_cm-1": 63, "symmetry": "Eu (⊥ c)", "relative_intensity": 100, "raman_active": false, "kinetic_energy": "Ge 78%, I 22%"}, {"frequency_cm-1": 85, "symmetry": "Eg", "relative_intensity": null, "raman_active": true, "kinetic_energy": "I 100%"}, {"frequency_cm-1": 105, "symmetry": "A1g", "relative_intensity": null, "raman_active": true, "kinetic_energy": "I 100%"}, {"frequency_cm-1": 176, "symmetry": "A2u (∥ c)", "relative_intensity": 6, "raman_active": false, "kinetic_energy": "Ge 78%, I 22%"}]}, "ground_state": {"method": "r²SCAN+rVV10", "program": "dft", "energy_above_hull_meV_per_atom": 0, "magnetic_order": "none"}, "notes_on_the_results": {"notes": ["The Born charges, as means over directions and each element's atoms, are 3.67 for Ge and −1.84 for I. A line's dipole needn't follow from the mean Born charges, since their principal values run from 1.66 to 4.68 for Ge and from −2.34 to −0.83 for I.", "The remaining notes are on the crystal's structure and ground state.", "The crystal's relaxation began in space group P-3m1 with 9 atoms in the primitive cell, and ended within 0.03 Å of the higher symmetry of space group R-3m."]}, "run_times": {"this_property": ["r²SCAN+rVV10 finite-difference Γ-point phonons with their ground state (3 atoms, 196 k-points): 12 s on 16 vCPUs (Intel Xeon).", "r²SCAN DFPT permittivity and Born charges with their ground state (3 atoms, 196 k-points, further k-points of its own for the field's response): 45 s on 4 vCPUs (Intel Xeon).", "Together these used 6.2 vCPU-minutes."]}}